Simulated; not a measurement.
{"formula": "Cs3K2VF9", "space_group": "C2/m", "property": "refractive index and optical absorption", "method": {"name": "r²SCAN+U by independent particles, moved to HSE06's gap, without excitons, local fields, phonons or spin–orbit coupling", "program": "dft", "known_error": "We have no test on magnets, and in our tests on 54 other crystals with direct gaps over 1.2 eV, it missed the refractive index measured below the gap by 3% on average."}, "notes": ["The onsets share the error of HSE06's gap. In our tests on 44 magnetic insulators of 3d metals, HSE06 missed the measured gap, mostly an edge of absorption, by 0.7 eV on average, and was usually too wide.", "Coordinates of k are in the reciprocal axes of the conventional cell.", "The remaining notes are on the crystal's structure and ground state.", "In our tests on five chlorides and bromides, the gap in r²SCAN with a U was up to 1.5 eV too narrow. We have tested no fluoride, whose gap may be several eV too narrow.", "r²SCAN+U can choose the wrong magnetic order, or give one to a crystal that really has none.", "A U can give moments to a compound with one d electron that really has none, as it does the metal SrVO₃, and VO₂, whose ions really pair.", "With a U, an order of the d orbitals can distort a crystal far more than it really does."], "caution": "Some of these results are doubtful; see the notes after them.", "values": {"refractive_index_at_long_wavelengths": 1.49, "electronic_permittivity": 2.23, "refractive_index_at_589_nm": 1.51, "refractive_index_at_589_nm_by_polarisation": {"at 13° from a": 1.5, "along b": 1.51, "at 14° from c": 1.51}, "birefringence_at_long_wavelengths": 0.011, "birefringence_at_589_nm": 0.012, "abbe_number": 62, "onset_of_direct_absorption_at_1_per_μm_eV": 4.24, "onset_above_band_gap_eV": 0.84, "onset_of_direct_absorption_at_10_per_μm_eV": 6.59, "direct_absorption_at_589_nm_per_μm": 0, "efficiency_of_an_ideal_solar_cell_0.5_μm_thick_by_direct_absorption_percent": 0.1}, "structure": {"cell": {"a": 11.475, "b": 6.628, "c": 7.993, "beta": 90.34}, "sites": [["Cs", "2a", 0, 0, 0], ["Cs", "4i", 0.3326, 0, 0.7299], ["K", "4i", 0.3333, 0, 0.1986], ["V", "2c", 0, 0, 0.5], ["F", "2b", 0, 0.5, 0], ["F", "4e", 0.25, 0.25, 0], ["F", "4i", 0.1342, 0, 0.3685], ["F", "8j", 0.0638, 0.1996, 0.6323]], "relaxed_in": "r²SCAN+U (U = 1 eV on V)", "starting_structure": "a calculated one from the Alexandria database"}, "ground_state": {"method": "r²SCAN+U", "program": "dft", "energy_above_hull_meV_per_atom": 22, "magnetic_order": "ferromagnetic", "kind_of_order_is_decided_in_this_method": false}, "notes_on_the_results": {"notes": ["Every transition is moved up by 1.90 eV, which makes the least direct gap 3.40 eV, as in HSE06. That is also its band gap.", "The transition across r²SCAN+U's least direct gap, at the zone-boundary point k = (1, 0, −0.5), is forbidden or nearly so: its Kane energy 2|p|²/m is under 0.01 eV. No transition at that point up to 3.0 eV higher has a mean Kane energy of 1 eV.", "Direct absorption that is under 1 per μm, but can still matter in a thick piece, begins at the least direct gap of 3.40 eV.", "The polarisations' onsets lie close together: their spread, from where one reaches 1 per μm to where all do, is 0.03 eV.", "Up to 10 eV, the mean ε₂, smoothed by 0.1 eV, has peaks of 1.2 at 6.8 eV, 1.1 at 7.6 eV, 0.60 at 8.7 eV and 0.69 at 9.1 eV.", "The shift exceeds the gap that it corrects, so the strength of the absorption near the edge is uncertain. Where that absorption is strong, the index is uncertain too, even at long wavelengths. In a magnet one shift for all transitions is crude, and those within an ion's own shell, which colour many such crystals, are missing.", "The remaining notes are on the crystal's structure and ground state.", "The crystal's structure is within 0.1 Å of space group P-3m1.", "The crystal's relaxation began in space group P-3m1 with 15 atoms in the primitive cell, and didn't keep that symmetry.", "The magnetic order is undecided, since the lowest states are too close to rank with confidence."]}, "run_times": {"this_property": ["HSE06 single point with band energies (15 atoms, 36 k-points, bands at 3 k-points, spin-polarised): 55 s on 16 vCPUs (Intel Xeon).", "r²SCAN+U single point with independent-particle optics (15 atoms, 144 k-points, 36-point k-mesh for the optics, 125 bands, k·p interpolation between the k-points, spin-polarised): 38 s on 16 vCPUs (Intel Xeon).", "r²SCAN+U single point with independent-particle optics (15 atoms, 144 k-points, 1 k-point for the optics, 27 empty bands, spin-polarised): 49 s on 16 vCPUs (Intel Xeon).", "Together these used 38 vCPU-minutes."]}}